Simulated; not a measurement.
{"formula": "InMoO4", "space_group": "Cmmm", "property": "dielectric response", "method": {"name": "r²SCAN+U (U = 2.7 eV on Mo) finite displacements for the vibrations and the Born charges, by forces and Berry phases, and HSE06 perturbation theory for the electronic permittivity, at 0 K, in its magnetic order", "program": "dft", "known_error": "In our tests of this method on magnetic insulators in which HSE06 gave a value, most of them with a U, the electronic permittivity was typically 5% from the measured one (12 crystals, whose mean errors reached 10%), and the static one typically 7% (15, many measured at room temperature, whose mean errors reached 21%), but no tested crystal had a moment on a 4d or 5d metal."}, "notes": ["The indices and the reflectance, at normal incidence, hold well below the gap and above the vibrations, and the polarisability is by Clausius and Mossotti's relation. A single permittivity is a mean over directions, and the single index and the reflectance follow from the mean electronic permittivity. The principal indices are listed lowest first, and the birefringence is their spread.", "Tensors have x along a and y in the plane of a and b, and a Born tensor is that of the atom at its site's listed position, with a row for each direction of the field. An element's sites are numbered in the structure's order.", "The listed frequencies are harmonic, at Γ and transverse, with each degenerate set given once. Stability away from Γ wasn't calculated.", "The remaining notes are on the crystal's structure and ground state.", "The gap in r²SCAN+U may be too narrow, but a U on Mo or W can also open a gap in a crystal that is really a metal.", "r²SCAN+U can choose the wrong magnetic order, or give one to a crystal that really has none.", "A U can give moments to a compound with one d electron that really has none, as it does the metal SrVO₃, and VO₂, whose ions really pair."], "caution": "Some of these results are doubtful; see the notes after them.", "values": {"static_permittivity": null, "electronic_permittivity": 5.26, "ionic_permittivity": null, "refractive_index": 2.29, "principal_refractive_indices": [2.047, 2.388, 2.423], "birefringence": 0.377, "reflectance_below_the_gap": 0.154, "electronic_polarisability_Å3_per_formula_unit": 10.1, "static_permittivity_tensor": null, "electronic_permittivity_tensor": [[5.7, 0, 0], [0, 4.19, 0], [0, 0, 5.87]], "born_charges_e": [{"site": "In", "mean": 4.1, "tensor": [[4.81, 0, 0], [0, 4.13, 0], [0, 0, 3.38]]}, {"site": "Mo", "mean": 6.69, "tensor": [[7.82, 0, 0], [0, 3.46, 0], [0, 0, 8.8]]}, {"site": "O1", "mean": -2.79, "tensor": [[-4.97, 0, 0], [0, -1.22, 0], [0, 0, -2.19]]}, {"site": "O2", "mean": -2.61, "tensor": [[-1.34, 0, 0], [0, -2.57, 0], [0, 0, -3.91]]}], "infrared_active_frequencies_cm-1": [28, 177, 224, 277, 297, 338, 499, 549, 577], "permittivity_that_each_adds": null, "other_optical_frequencies_cm-1": [125, 393, 420, 490, 582, 801], "highest_polar_longitudinal_frequency_cm-1": 856}, "structure": {"cell": {"a": 6.645, "b": 6.781, "c": 3.209}, "sites": [["In", "2a", 0, 0, 0], ["Mo", "2c", 0.5, 0, 0.5], ["O", "4h", 0.2156, 0, 0.5], ["O", "4i", 0, 0.3165, 0]], "relaxed_in": "r²SCAN+U (U = 2.7 eV on Mo)", "starting_structure": "a calculated one from the Alexandria database"}, "ground_state": {"method": "r²SCAN+U", "program": "dft", "energy_above_hull_meV_per_atom": 8, "magnetic_order": "ferromagnetic", "kind_of_order_is_decided_in_this_method": false}, "notes_on_the_results": {"notes": ["Perturbation theory here doesn't take r²SCAN with spin, so the electronic permittivity is HSE06's, on the same structure. The field's k-mesh was a little too coarse. So HSE06's response is corrected by half of the change that PBEsol+U shows from that mesh to a converged one, since HSE06's electronic permittivity changed by about that share in our tests. Uncorrected, the mean electronic permittivity is 5.17.", "The static permittivity is too unsure to count as a result. It rests on a polar vibration so soft, at 28 cm⁻¹, that a small error in the forces would change it by more than a fifth. As calculated, the static permittivity would be 38.9 along a, 11.8 along b and 614 along c, with a mean of 222. The polar vibrations' mean frequency, weighted by what each adds and taken over inverse squares, is only roughly 30 cm⁻¹.", "The lowest optical vibration's kinetic energy is 62% Mo and 28% In, and the highest one's 100% O.", "The structure's symmetry forbids piezoelectricity.", "For comparison, the crystal was relaxed again and calculated wholly in PBEsol, with a U of 4.38 eV on Mo. Its volume there is 0.3% smaller. That gives a mean electronic permittivity of 6.07 and a static one of 61.5, with the lowest vibration at 59 cm⁻¹. That relaxation, and any run in PBEsol with phonons or Berry phases, count in this record's times, but not in its values.", "The remaining notes are on the crystal's structure and ground state.", "The magnetic order is undecided, since the lowest states are too close to rank with confidence.", "The gap depends on the order: in r²SCAN+U and on the same k-points, another state, with opposed spins and no net moment, has a gap that is 0.22 eV wider.", "A U works against bonds between atoms of Mo or W, and favours moments in their place: in our tests with r²SCAN, it removed the pairs of MoO₂'s measured structure, and took the real La₂Mo₂O₇ from 9 to 67 meV per atom above the hull. Here such atoms have moments and lie near enough to bond, so those moments, the structure and any gap may be false, and the crystal may seem more stable than it is."]}, "run_times": {"this_property": ["r²SCAN+U finite-difference Γ-point phonons with their ground state (6 atoms, 192 k-points, spin-polarised): 56 s on 16 vCPUs (AMD EPYC).", "r²SCAN+U single point with Berry-phase polarisation, 11 runs (6 atoms, 324 k-points, spin-polarised): 22 to 90 s each on 4 vCPUs, summing to 7.2 min.", "HSE06 single point (6 atoms, 54 k-points, spin-polarised): 15 s on 16 vCPUs (AMD EPYC).", "HSE06 DFPT permittivity and Born charges with their ground state (6 atoms, 54 k-points, spin-polarised): 4.0 min on 16 vCPUs (AMD EPYC).", "PBEsol+U single point, 8 runs (6 atoms, spin-polarised): from 4 s (128 k-points) to 10 s (512 k-points) on 4 vCPUs, summing to 52 s.", "PBEsol+U search for the lowest filling of the orbitals, 3 runs (6 atoms, 45 k-points, spin-polarised, light settings): 3 to 12 s each on 4 vCPUs (Intel Xeon), summing to 18 s.", "PBEsol+U single point with band energies, 6 runs (6 atoms, 512 k-points, spin-polarised): from 8 s (bands at 34 k-points) to 17 s (bands at 144 k-points) on 4 vCPUs, summing to 80 s.", "PBEsol+U DFPT permittivity and Born charges with their ground state, 2 runs (6 atoms, spin-polarised): 46 s (54 k-points) and 4.0 min (192 k-points, 768-point k-mesh for the field's response in a reduced basis) on 4 vCPUs (Intel Xeon).", "PBEsol+U relaxation (6 atoms, 128 k-points, spin-polarised, 6 steps): 10 s on 4 vCPUs (Intel Xeon).", "PBEsol+U DFPT Γ-point phonons, permittivity and Born charges with their ground state (6 atoms, 192 k-points, 768-point k-mesh for the field's response in a reduced basis, spin-polarised): 99 s on 16 vCPUs (AMD EPYC).", "Together these used 2.8 vCPU-hours."]}}